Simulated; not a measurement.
{"formula": "Ba2Mg6AgGa", "space_group": "R-3m", "property": "relaxed structure and formation energy", "method": {"name": "r²SCAN", "program": "dft", "known_error": "On alloys and other crystals with few anions or none in our tests, it missed measured formation enthalpies by 0.05 eV per atom and volumes by 1.5% on average. Its competing phases and elements may have used any of our builds. Put on one zero, their energies agreed within 0.13 meV per atom in nine of ten, but about one magnetic run in fifty ended in another state."}, "notes": ["A learned potential took the relaxation's first steps, and DFT finished it. No distortion of lower symmetry was looked for, except any that an order of spins or orbitals brings, so the crystal may be unstable against one.", "The hull is built from a list of measured and predicted phases of these elements, in the same method. Most of those were relaxed by a learned potential and then loosely by DFT, which in a few left the potential's cell as it was.", "In our tests the cohesive energies of 22 transition metals missed by 0.4 eV per atom on average, and a compound carries its elements' errors in proportion.", "The states at the Fermi level are averaged over about 0.1 eV.", "The formation energy is relative to bcc Ba, hcp Mg, fcc Ag and α-Ga.", "Our list of phases has no other structure of this formula, so none was compared."], "values": {"formation_energy_eV_per_atom": -0.139, "energy_above_hull_meV_per_atom": 68, "cohesive_energy_eV_per_atom": 2.14, "band_gap_eV": 0.0, "states_at_fermi_level_per_eV_per_atom": 0.47, "unenhanced_sommerfeld_coefficient_mJ_per_K2_per_mol_of_atoms": 1.1, "density_g_per_cm3": 3.41, "volume_Å3_per_atom": 29.11, "magnetic_order": "none", "dimensions_of_bonding": 3, "is_polar": false, "nearest_neighbours_Å": {"Mg–Ag": 2.65, "Mg–Ga": 2.77, "Ba–Mg": 3.77}, "neighbours": {"Ba": "12 Mg (3 at 3.77 and 9 at 3.87 Å), 1 Ag at 4.03 Å, 3 Ga at 4.30 Å and 3 Ba at 4.55 Å", "Mg": "1 Ag at 2.65 Å, 1 Ga at 2.77 Å, 4 Mg (2 at 3.07 and 2 at 3.19 Å) and 4 Ba (1 at 3.77 and 3 at 3.87 Å)", "Ag": "6 Mg at 2.65 Å and 2 Ba at 4.03 Å", "Ga": "6 Mg at 2.77 Å"}, "lowest_mixture_of_other_formulas": [{"formula": "BaMg9Ag2", "space_group": "I4_1/amd", "share_of_atoms": 0.514, "formation_energy_eV_per_atom": -0.14, "structure_is_from": "Alexandria"}, {"formula": "BaMgGa", "space_group": "P4/nmm", "share_of_atoms": 0.3, "formation_energy_eV_per_atom": -0.372, "structure_is_from": "OQMD"}, {"formula": "BaMg2", "space_group": "P6_3/mmc", "share_of_atoms": 0.129, "formation_energy_eV_per_atom": -0.097, "structure_is_from": "the Materials Project"}, {"formula": "BaMg2Ag", "space_group": "Cmcm", "share_of_atoms": 0.057, "formation_energy_eV_per_atom": -0.19, "structure_is_from": "Alexandria"}], "energy_above_that_mixture_meV_per_atom": 68}, "structure": {"cell": {"a": 7.288, "c": 18.984}, "sites": [["Ba", "6c", 0, 0, 0.2122], ["Mg", "18h", 0.1402, 0.8598, 0.6126], ["Ag", "3a", 0, 0, 0], ["Ga", "3b", 0, 0, 0.5]], "relaxed_in": "r²SCAN", "before_relaxation": {"source": "a calculated one from the Alexandria database", "space_group": "R-3m", "cell": {"a": 7.34, "c": 18.986}, "sites": [["Ba", "6c", 0, 0, 0.212], ["Mg", "18h", 0.1403, 0.8597, 0.6123], ["Ag", "3a", 0, 0, 0], ["Ga", "3b", 0, 0, 0.5]]}}, "notes_on_the_results": {"notes": ["No moments survive from a start with parallel spins."]}, "run_times": {"relaxation_and_ground_state": ["The learned potential PET-MAD, first guess at the structure, which DFT may not use (10 atoms): 16 s on 4 vCPUs (AMD EPYC).", "r²SCAN single point, 4 runs (10 atoms): from 9 s (5×5×5 k-mesh, light settings) to 25 s (7×7×7 k-mesh) on 4 vCPUs (Intel Xeon), summing to 67 s.", "r²SCAN relaxation (10 atoms, 5×5×5 k-mesh, 4 steps): 12 s on 16 vCPUs (Intel Xeon).", "r²SCAN single point with band energies (10 atoms, 196 k-points, bands at 101 k-points): 12 s on 16 vCPUs (Intel Xeon).", "Together these used 12 vCPU-minutes."]}}